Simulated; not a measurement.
{"formula": "MoO3", "space_group": "P6_3/m", "property": "point defect", "of": {"defect": "interstitial Li"}, "method": {"name": "r²SCAN supercell at one k-point, searched from several starting structures in PBEsol, corrected for its size, and set against HSE06's band edges", "program": "VASP 6.6.1, with our DFT code for the band edges and the permittivity, and pydefect 0.10.1 for the correction"}, "notes": ["Charges from +1 to −1 were calculated, in a supercell of 72 atoms whose images lie 10.7 Å apart. There, at one mean-value k-point, away from Γ, VASP relaxed six defect structures with PBEsol, and then, with r²SCAN, the best at each charge that the defect held. A relaxation stops, often at its first step in the second functional, once it is predicted to gain under 4 meV more in the first or 8 meV in the second, and that gain is counted. One that runs out of steps may have up to 50 meV left. The size correction (after Kumagai and Oba) uses a static permittivity of 7.7 to 15.1 by axis.", "By these energies the crystal can't form from O₂ at 1000 K and 1 bar (−1.10 eV for O), so, of the growths that its competing phases allow, the one that needs the least of that gas is taken, whether or not it is the best. These energies put the crystal 11 meV per atom above its competing phases of other formulas, which is within the functional's error, so it is taken as level with them, which narrows the chemical potentials' range or fixes them. From its element at 0 K, whatever else that would form, it costs 4.18 eV less.", "Only its likeliest places were calculated, so a lower one may have been missed. Only the nearest neighbours are listed, so longer bonds may be left out. In such a compound of Mo, HSE06's gap may be too wide as well as too narrow, and the levels' depths err with it. The edges' error also passes into the formation energies of charged states, and of those with a shallow or localised carrier.", "The remaining notes are on the crystal's structure and ground state.", "In a wide-gap oxide of Ti, V, Nb, Ta, Mo or W, the gap in r²SCAN is typically 0 to 15% below the measured edge of absorption, by our tests."], "caution": "The crystal's structure or ground state is in some doubt; see the notes after the results.", "values": {"host_band_gap_eV": 4.32, "stable_charges": [1, 0], "further_charges_may_be_stable": true, "transition_levels": [{"charges": "+1/0", "above_valence_band_eV": 3.48, "below_conduction_band_eV": 0.84, "kind": "electron localised at the defect"}], "formation_energy_with_fermi_level_at_valence_band_top_eV": {"+1": -2.25, "0": 1.23}, "formation_energy_with_fermi_level_in_mid_gap_eV": -0.09, "growth_for_these_energies": {"chemical_potentials_from_elements_at_0_K_eV": {"Li": -4.18}, "in_equilibrium_with": ["the phases into which the crystal would decompose, in its place", "solid Mo₉O₂₆ from the Materials Project", "solid Li₂Mo₄O₁₃ from the Materials Project"]}, "unpaired_electrons": {"+1": 0, "0": 1}, "capture_of_a_carrier": {"charge_before": 0, "captures": "hole", "zero_phonon_line_eV": 3.48, "relaxation_energy_eV": 0.84, "mean_phonon_energy_meV": 81, "huang_rhys_factor": 10.3, "classical_barrier_to_nonradiative_capture_eV": 2.08, "emission_peak_if_radiative_eV": 2.64, "emission_width_at_300_K_eV": 0.64}}, "structure": {"cell": {"a": 10.745, "c": 3.692}, "sites": [["Mo", "6h", 0.1086, 0.461, 0.25], ["O", "6h", 0.0141, 0.2818, 0.25], ["O", "6h", 0.2153, 0.7155, 0.25], ["O", "6h", 0.5013, 0.422, 0.25]], "relaxed_in": "r²SCAN", "starting_structure": "a calculated one from the Open Quantum Materials Database"}, "ground_state": {"method": "r²SCAN", "program": "our DFT code", "energy_above_hull_meV_per_atom": 45, "magnetic_order": "none"}, "notes_on_the_results": {"notes": ["Aligned by the mean electrostatic potential, HSE06's valence-band top lies 0.74 eV below r²SCAN's, and its conduction-band bottom 0.42 eV above r²SCAN's, whose gap is 3.16 eV with the supercell's settings. Unless it is said below, a deep level stays put while those edges move, so its depth changes by that edge's shift.", "At the level (+1/0) the electron is localised on a single Mo (one with 6 O neighbours). Its energy is taken from the orbital that it fills, in the distorted cell with that orbital empty, since r²SCAN would spread it out, and moves with the conduction-band bottom from r²SCAN to HSE06. It isn't known whether the defect can turn negative, since no starting structure put a second electron into the first one's distortion.", "At a charge of +1, it has 3 O at 2.01 Å. At a charge of 0 the defect has the localised electron. 60% of its orbital is on one Mo, with 13% on one O nearby. The Mo's 6 bonds to O, of 1.70 to 2.31 Å, change by between −0.05 and +0.09 Å. Farther out, one Mo at 4.02 Å moves most, by 0.19 Å.", "At a charge of 0 the defect can capture a hole from the valence-band top, which frees 3.48 eV. The atoms then move, by 2.5 amu^½ Å in mass-weighted distance, and give 0.84 eV to phonons, so the emission peaks at 2.64 eV. Of that relaxation, 0.27 eV is the correction for the cell's size, mostly for the ions' polarisation beyond it. The motion and its forces are only those within the cell. By the forces that set off that motion, the phonons' mean energy is 81 meV, and so the Huang–Rhys factor is 10. That makes the band 0.62 eV wide at half its height in the cold, and 0.64 eV at 300 K. The two states' parabolas cross 2.1 eV up, which is the classical barrier to capture without light. Any error in HSE06's gap passes into these energies. Stiff modes rule the phonons' mean energy, so the Huang–Rhys factor is a lower bound. The hole is taken from its band's edge, though by this method it first traps itself in this crystal, by 0.67 eV, which would lower the zero-phonon line by as much. In our tests in GaN, this method's emission peaks were 0.15 to 0.9 eV too low.", "By this method an electron also traps itself in the perfect crystal, by 0.50 eV, so no more than the rest of its depth binds it to the defect.", "With the Fermi level less than 2.25 eV above the valence-band top its energy is below zero, so it would form until it had pushed the Fermi level back.", "The remaining notes are on the crystal's structure and ground state.", "The crystal lies 45 meV per atom above another structure of this formula, one from the Materials Project in space group P2_1/c.", "Another structure of this formula, a measured one (COD 9014987) in space group Pnma, lies 17 meV per atom below the crystal."], "on_the_method": {"known_error": "This sort of defect wasn't checked systematically, but donors' levels deeper than 0.1 eV were 0.4 eV from measured ones on average, and anion vacancies' 0.6 eV; formation energies were 0.5 eV off for Schottky and Frenkel pairs, nearly all in halides, and a like calculation of neutral oxygen vacancies was 0.8 eV off."}}, "run_times": {"this_property": ["Our DFT code, r²SCAN single point (24 atoms, 54 k-points): 16 s on 4 vCPUs (Intel Xeon).", "Our DFT code, HSE06 single point with band energies, 2 runs (24 atoms, 20 k-points): 56 s (bands at 1 k-point) and 1.8 min (bands at 2 k-points) on 16 vCPUs (Intel Xeon).", "Our DFT code, r²SCAN single point with band energies (24 atoms, 72 k-points, bands at 4 k-points): 12 s on 4 vCPUs (Intel Xeon).", "Our DFT code, r²SCAN DFPT Γ-point phonons, permittivity and Born charges with their ground state (24 atoms, 54 k-points, further k-points of its own for the field's response): 58 s on 16 vCPUs (AMD EPYC).", "pydefect, finite-size charge corrections, 13 runs: 2 to 4 s each on 4 vCPUs (Intel Xeon), summing to 35 s.", "Its runs, timed or not, include those on the perfect crystal, and any on an element, but not those behind its hull of competing phases."]}}